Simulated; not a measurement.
{"formula": "Pb0.743Ca0.257Te", "space_group": "Fm-3m", "property": "random alloy", "of": {"alloy": "Pb1-xCaxTe", "x": 0.257}, "method": {"name": "r²SCAN+rVV10 on a special quasirandom cell of 70 atoms, at 0 K and without the entropy of mixing; the gap is HSE06's without spin–orbit coupling, self-consistent on one k-point, plus what a dense mesh adds in the end members, and with degenerate band edges averaged", "program": "The DFT code, and icet 4.0 for the arrangement", "known_error": "In our tests on seven alloys with a gap and no moments, whose interaction parameters were between 0 and 0.25 eV, those lay 0.03 eV from measured or fitted values on average, usually above."}, "notes": ["The distances are means over each shared site's 6 nearest atoms.", "The formation energy is relative to fcc Ca, fcc Pb and trigonal Te.", "Our list of phases has no other structure of this formula, so none was compared."], "values": {"band_gap_eV": null, "end_members_gaps_in_this_structure_eV": {"PbTe": 1.15, "CaTe": 2.29}, "mixing_energy_meV_per_atom": 10.7, "interaction_parameter_eV_per_shared_site": 0.113, "formation_energy_eV_per_atom": -0.848, "density_g_per_cm3": 7.18, "volume_Å3_per_atom": 33.76, "volume_above_vegards_law_percent": 0.4, "mean_nearest_neighbour_distances_Å": {"Pb–Te": 3.24, "Ca–Te": 3.2}}, "structure": {"cell": {"a": 6.464}, "sites": [[{"Pb": 0.743, "Ca": 0.257}, "4a", 0, 0, 0], ["Te", "4b", 0.5, 0.5, 0.5]], "relaxed_in": "r²SCAN+rVV10", "starting_structure": "one between the relaxed PbTe and CaTe, both begun in the structure of PbTe, which is a measured one from the Crystallography Open Database"}, "ground_state": {"method": "r²SCAN+rVV10", "program": "dft", "energy_above_hull_meV_per_atom": 11}, "notes_on_the_results": {"notes": ["Its gap in HSE06 has no value. Taken as they stand, this cell's levels give 1.76 eV, but that is 0.3 eV above the line between the end members' gaps, and so small a cell probably lacks the clusters that would narrow it.", "The structure is the supercell's average, in PbTe's symmetry, and the atoms lie up to 0.09 Å from its sites. A learned potential took the relaxation's first steps, and DFT finished it."]}, "run_times": {"this_property": ["r²SCAN+rVV10 single point, 8 runs (2 atoms): from 4 s (5×5×5 k-mesh, spin-polarised) to 10 s (8×8×8 k-mesh) on 4 vCPUs, summing to 48 s.", "r²SCAN+rVV10 relaxation, 4 runs (2 atoms): from 5 s (5×5×5 k-mesh, 4 steps) to 11 s (5×5×5 k-mesh, 5 steps) on 4 vCPUs, summing to 27 s.", "r²SCAN+rVV10 relaxation (70 atoms, 2×2×2 k-mesh, 4 steps): 96 s on 16 vCPUs (AMD EPYC).", "r²SCAN+rVV10 single point with band energies, 8 runs (2 atoms): from 4 s (5×5×5 k-mesh, bands at 48 k-points) to 7 s (5×5×5 k-mesh, bands at 47 k-points) on 4 vCPUs, summing to 38 s.", "r²SCAN+rVV10 single point with band energies (70 atoms, 1 k-point, bands at 4 k-points): 33 s on 16 vCPUs (AMD EPYC).", "r²SCAN+rVV10+SOC single point with band energies, 4 runs (2 atoms): from 5 s (5×5×5 k-mesh, with a search for the band edges over many further k-points) to 10 s (5×5×5 k-mesh, bands at 9 k-points) on 4 vCPUs, summing to 28 s.", "r²SCAN+rVV10+SOC single point with band energies (70 atoms, 1 k-point, bands at 1 k-point): 1.7 min on 16 vCPUs (AMD EPYC).", "The learned potential PET-MAD, first guess at the structure, which DFT may not use (2 atoms): 9 s on 4 vCPUs (AMD EPYC).", "The learned potential PET-MAD, relaxations of the shaken end members, with the choice of their supercell (70 atoms): 43 s on 4 vCPUs (AMD EPYC).", "HSE06 single point with band energies, 4 runs (2 atoms, bands at 4 k-points): from 7 s (5×5×5 k-mesh) to 9 s (35 k-points) on 16 vCPUs (AMD EPYC), summing to 32 s.", "icet and the learned potential PET-MAD, search for a special quasirandom structure, and its relaxation to start DFT from (70 atoms): 24 s on 4 vCPUs (AMD EPYC).", "HSE06 single point with unfolded bands (70 atoms, 1 k-point, bands at 1 k-point): 12 min on 32 vCPUs (AMD EPYC).", "Together these used 7.7 vCPU-hours.", "Of these, the runs added for a random alloy's supercell (methods run: r²SCAN+rVV10, a learned potential, HSE06, r²SCAN+rVV10+SOC) used 7.7 vCPU-hours.", "A calculation may also rest on runs that weren't added for it.", "Its runs, timed or not, include those on its pure end members."]}}